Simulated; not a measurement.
{"formula": "GaSeS", "space_group": "P1", "property": "second-order optical susceptibility", "method": {"name": "r²SCAN perturbation theory to third order, for the electrons at low frequency with the ions held, on the structure from r²SCAN+rVV10", "program": "The DFT code, with our own scripts for the figures over directions", "known_error": "In our tests on CdTe, ZnGeP₂, GaAs and ZnO, whose gaps in r²SCAN are under 1.5 eV, the largest entries were 1.2, 1.2, 1.35 and 3.2 times those measured with infrared light (ZnO's by Zu et al., arXiv:2304.14532), and a smaller entry was far rougher."}, "notes": ["The response has local fields but no excitons, and keeps r²SCAN's own gap, which is about 1.3 eV on its k-mesh, though a mesh can miss the band edges.", "d is half of χ⁽²⁾, in Voigt's notation with x along a and y in the plane of a and b. Symmetry, and Kleinman's at low frequency, gives the entries that aren't listed, and all change sign in the inverted crystal.", "A powder's d is Kurtz and Perry's root mean square over orientations, which ignores phase matching. The largest d is a size, without its sign.", "The remaining notes are on the crystal's structure and ground state.", "The gap in r²SCAN+rVV10 is typically 20 to 30% too narrow, by our tests."], "values": {"powder_d_pm_per_V": 62.1, "largest_d_with_pump_and_harmonic_polarised_alike_pm_per_V": 137, "light_polarised_for_that_d": "at θ = 60° from z and φ = −137° from x", "d_pm_per_V": {"d11": 61.1, "d23": 34.8, "d12": 31.5, "d31": -31.1, "d22": 27.7, "d32": -27.0, "d14": -23.7, "d16": 18.0, "d13": 15.6, "d33": 1.72}, "refractive_indices_for_light_polarised": {"at θ = 46° from z and φ = 40° from x": 2.373, "at θ = 83° from z and φ = 137° from x": 2.489, "at θ = 45° from z and φ = −127° from x": 2.993}, "miller_ratio_pm_per_V": 0.298}, "structure": {"cell": {"a": 3.754, "b": 5.849, "c": 6.846, "alpha": 70.49, "beta": 85.71, "gamma": 80.56}, "sites": [["Ga", "1a", 0, 0, 0], ["Ga", "1a", 0.3156, 0.5752, 0.7415], ["Se", "1a", 0.8247, 0.6757, 0.4974], ["Se", "1a", 0.9075, 0.091, 0.3173], ["S", "1a", 0.1682, 0.5984, 0.0521], ["S", "1a", 0.4832, 0.1596, 0.789]], "relaxed_in": "r²SCAN+rVV10", "starting_structure": "a calculated one from the Alexandria database"}, "ground_state": {"method": "r²SCAN+rVV10", "program": "dft", "energy_above_hull_meV_per_atom": 92, "magnetic_order": "none"}, "notes_on_the_results": {"notes": ["Miller's ratio is the powder's d over the cube of the mean linear susceptibility. The run bounds its own numerical error at 0.12 pm/V in an entry of d."]}, "run_times": {"this_property": ["r²SCAN DFPT Raman tensors and χ⁽²⁾ with their ground state (6 atoms, 96 k-points, 462-point k-mesh for the density and further k-points of its own for the field's response): 9.4 min on 16 vCPUs (Intel Xeon)."]}}